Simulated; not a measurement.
{"formula": "NaZnAlF6", "space_group": "P-31c", "property": "spin–orbit splittings at the band edges", "method": {"name": "r²SCAN with spin–orbit coupling", "program": "dft", "known_error": "In our tests on 11 semiconductors with no atom heavier than tellurium, r²SCAN's split-off energies were typically 5% under the measured ones (in Carrier and Wei, arXiv:cond-mat/0403409), while its gaps are usually too narrow, and its spin splittings have had only one test against measurement (Sakano et al., arXiv:1205.3005)."}, "notes": ["The bands, and so the gap, were made self-consistent with spin–orbit coupling, with no atom moved.", "The crystal has an inversion, which with time reversal keeps every level twofold, so no band's spins are split.", "The remaining notes are on the crystal's structure and ground state.", "The gap of a halide in r²SCAN is typically 25 to 35% too narrow, by our tests."], "values": {"r²SCAN_gap_without_the_coupling_eV": 6.47, "r²SCAN_gap_with_the_coupling_eV": 6.46, "valence_top_at": "Γ", "conduction_bottom_at": "Γ", "valence_spin_splitting_meV": 0, "valence_spin_splitting_coefficient_α_eV_Å": 0, "conduction_spin_splitting_meV": 0, "conduction_spin_splitting_coefficient_α_eV_Å": 0}, "structure": {"cell": {"a": 5.107, "c": 9.558}, "sites": [["Na", "2b", 0, 0, 0], ["Zn", "2c", "1/3", "2/3", 0.25], ["Al", "2d", "2/3", "1/3", 0.25], ["F", "12i", 0.0319, 0.3811, 0.6434]], "relaxed_in": "r²SCAN", "starting_structure": "a calculated one from the Alexandria database"}, "ground_state": {"method": "r²SCAN", "program": "dft", "energy_above_hull_meV_per_atom": 5, "magnetic_order": "none"}, "notes_on_the_results": {"notes": ["Without the coupling, neither edge is a threefold level that lies clear of the other bands, so no split-off energy is given."]}, "run_times": {"this_property": ["r²SCAN+SOC single point with band energies (18 atoms, 48 k-points, with a search for the band edges over many further k-points): 7 s on 16 vCPUs (AMD EPYC)."]}}